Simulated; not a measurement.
{"formula": "HfTiO4", "space_group": "I4_1/a", "property": "point defect", "of": {"defect": "O vacancy"}, "method": {"name": "r²SCAN supercell at one k-point, searched from several starting structures in PBEsol, corrected for its size, and set against HSE06's band edges", "program": "VASP 6.6.1, with our DFT code for the band edges and the permittivity, and pydefect 0.10.1 for the correction", "known_error": "Seven anion vacancies' levels were 0.6 eV from measured ones on average; formation energies were 0.5 eV off for Schottky and Frenkel pairs, nearly all in halides, and a like calculation of neutral oxygen vacancies was 0.8 eV off."}, "notes": ["Charges from +2 to 0 were calculated, in a supercell of 96 atoms whose images lie 9.9 Å apart. There, at one mean-value k-point, away from Γ, VASP relaxed six defect structures with PBEsol, and then, with r²SCAN, the best at each charge that the defect held. A relaxation stops, often at its first step in the second functional, once it is predicted to gain under 4 meV more in the first or 8 meV in the second, and that gain is counted. One that runs out of steps may have up to 50 meV left. The size correction (after Kumagai and Oba) uses a static permittivity of 16 to 34 by axis.", "In such a compound of Ti, HSE06's gap may be too wide as well as too narrow, and the levels' depths err with it. The edges' error also passes into the formation energies of charged states, and of those with a shallow or localised carrier.", "The remaining notes are on the crystal's structure and ground state.", "In a wide-gap oxide of Ti, V, Nb, Ta, Mo or W, the gap in r²SCAN is typically 0 to 15% below the measured edge of absorption, by our tests."], "caution": "Some of these results are doubtful; see the notes after them.", "values": {"host_band_gap_eV": 4.97, "stable_charges": [2, 1, 0], "further_charges_may_be_stable": true, "transition_levels": [{"charges": "+2/+1", "above_valence_band_eV": 3.48, "below_conduction_band_eV": 1.49}, {"charges": "+1/0", "above_valence_band_eV": 3.85, "below_conduction_band_eV": 1.12}], "formation_energy_with_fermi_level_at_valence_band_top_eV": {"+2": -5.68, "+1": -2.21, "0": 1.65}, "formation_energy_with_fermi_level_in_mid_gap_eV": -0.72, "growth_for_these_energies": {"favours_the_defect": "most", "chemical_potentials_from_elements_at_0_K_eV": {"O": -4.0}, "in_equilibrium_with": ["the phases into which the crystal would decompose, in its place", "solid TiO₂ from the Materials Project", "solid Ti₅O₉"]}, "opposite_growth": {"chemical_potentials_from_elements_at_0_K_eV": {"O": -1.1}, "in_equilibrium_with": ["the phases into which the crystal would decompose, in its place", "O₂ gas at 1000 K and 1 bar"], "adds_to_formation_energy_eV": 2.9}, "unpaired_electrons": {"+2": 0, "+1": 1, "0": 0}, "capture_of_a_carrier": {"charge_before": 1, "captures": "hole", "zero_phonon_line_eV": 3.48, "relaxation_energy_eV": 1.32, "mean_phonon_energy_meV": 52, "huang_rhys_factor": null, "classical_barrier_to_nonradiative_capture_eV": 0.88, "emission_peak_if_radiative_eV": 2.16, "emission_width_at_300_K_eV": 0.71}}, "structure": {"origin_choice": 2, "cell": {"a": 4.944, "c": 10.421}, "sites": [["Hf", "4a", 0, 0.25, 0.125], ["Ti", "4b", 0, 0.25, 0.625], ["O", "16f", 0.1862, 0.0172, 0.2885]], "relaxed_in": "r²SCAN", "starting_structure": "a calculated one from the Alexandria database"}, "ground_state": {"method": "r²SCAN", "program": "our DFT code", "energy_above_hull_meV_per_atom": 19, "magnetic_order": "none"}, "notes_on_the_results": {"notes": ["Aligned by the mean electrostatic potential, HSE06's valence-band top lies 0.67 eV below r²SCAN's, and its conduction-band bottom 0.64 eV above r²SCAN's, whose gap is 3.66 eV with the supercell's settings. These values leave out spin–orbit coupling, which hardly changes the ground state's gap. Unless it is said below, a deep level stays put while those edges move, so its depth changes by that edge's shift.", "At a charge of +2, its nearest Ti (at first 1.85 Å away) moves about 0.55 Å outwards, and its nearest Hf (at first 2.13 Å away) moves about 0.1 Å outwards. At a charge of +1, with one unpaired electron and 80% of the atoms' spin on one Ti, its nearest Ti (at first 1.85 Å away) moves about 0.1 Å inwards, and its nearest Hf (at first 2.13 Å away) moves about 0.25 Å outwards. At a charge of 0, its nearest Ti (at first 1.85 Å away) moves about 0.15 Å inwards, and its nearest Hf (at first 2.13 Å away) moves about 0.1 Å outwards.", "These energies put the crystal 19 meV per atom above its competing phases of other formulas, which is within the functional's error, so it is taken as level with them, which narrows the chemical potentials' range or fixes them.", "At a charge of +1 the defect can capture a hole from the valence-band top, which frees 3.48 eV. The atoms then move, by 11.4 amu^½ Å in mass-weighted distance, and give 1.32 eV to phonons, so the emission peaks at 2.16 eV. Of that relaxation, 0.35 eV is the correction for the cell's size, mostly for the ions' polarisation beyond it. The motion and its forces are only those within the cell. By the forces that set off that motion, the phonons' mean energy is 52 meV, and so the Huang–Rhys factor is 25. That makes the band 0.62 eV wide at half its height in the cold, and 0.71 eV at 300 K. The two states' parabolas cross 0.88 eV up, which is the classical barrier to capture without light. Any error in HSE06's gap passes into these energies. Stiff modes rule the phonons' mean energy, and far softer ones the atoms' motion, so that Huang–Rhys factor can't be trusted. The hole is taken from its band's edge, though by this method it first traps itself in this crystal, by 0.51 eV, which would lower the zero-phonon line by as much. In our tests in GaN, this method's emission peaks were 0.15 to 0.9 eV too low.", "No run was made at a negative charge, since the search stops where PBEsol shows no level of the defect's own for more electrons, so such a state isn't ruled out.", "O₂ is taken as no richer than at 1000 K and 1 bar, and all else is at 0 K. With the Fermi level less than 2.84 eV above the valence-band top its energy is below zero, so it would form until it had pushed the Fermi level back."]}, "run_times": {"this_property": ["Our DFT code, r²SCAN single point (12 atoms, 75 k-points): 7 s on 4 vCPUs (Intel Xeon).", "Our DFT code, HSE06 single point with band energies (12 atoms, 4×4×4 k-mesh, bands at 3 k-points): 39 s on 16 vCPUs (AMD EPYC).", "Our DFT code, r²SCAN single point with band energies (12 atoms, 147 k-points, bands at 4 k-points): 9 s on 4 vCPUs (AMD EPYC).", "Our DFT code, r²SCAN DFPT Γ-point phonons, permittivity and Born charges with their ground state (12 atoms, 75 k-points, further k-points of its own for the field's response): 19 s on 16 vCPUs (AMD EPYC).", "pydefect, finite-size charge corrections, 8 runs: 2 to 3 s each on 4 vCPUs, summing to 19 s.", "Its runs, timed or not, include those on the perfect crystal, and any on an element, but not those behind its hull of competing phases."]}}